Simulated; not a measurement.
{"formula": "Co3Ir", "space_group": "Pmm2", "property": "magnetic moments under pressure", "method": {"name": "r²SCAN, from cells of slightly less and more volume with the shape and atoms relaxed, at 0 K", "program": "dft", "known_error": "In our tests of r²SCAN on three strongly magnetic metals, the net moment's fall with pressure was within 12% of the measured one in two of them, but three times too small in YFe₂, and in 29 crystals whose d ln m/d ln V was 1 or more, another meta-GGA found no magnetic order in half, and typically differed by a factor of two in the rest."}, "notes": ["The values leave out spin–orbit coupling.", "The remaining notes are on the crystal's structure and ground state.", "r²SCAN puts the magnetic metals Cr, Fe and Co too low in energy beside many of their compounds, so one that has been made can seem unstable, most of all where that element is among its competing phases.", "r²SCAN can give a metal moments that are too large, or that the real one lacks, and can choose the wrong order."], "caution": "Some of these results are doubtful; see the notes after them.", "values": {"log_moment_slope_with_log_volume": null, "hydrostatic_bulk_modulus_GPa": null}, "structure": {"cell": {"a": 2.62, "b": 4.111, "c": 4.383}, "sites": [["Co", "1a", 0, 0, 0], ["Co", "1b", 0, 0.5, 0.3378], ["Co", "1c", 0.5, 0, 0.4806], ["Ir", "1d", 0.5, 0.5, 0.837]], "relaxed_in": "r²SCAN", "starting_structure": "a calculated one from the Alexandria database"}, "ground_state": {"method": "r²SCAN", "program": "dft", "energy_above_hull_meV_per_atom": 31, "magnetic_order": "ferromagnetic"}, "notes_on_the_results": {"notes": ["Under pressure the cell's shape doesn't follow smoothly, so the numbers that follow may be far off, and don't count as results. With 2% less and more volume (steps of 0.02 in ln V), and the shape and atoms relaxed, in the same magnetic order, the pressure changes by +4.92 and −4.15 GPa, which is a bulk modulus of 227 GPa. Each 1% of volume changes a by 0.48%, b by 0.31% and c by 0.21%. The integral of the spin density's size, which is 1.76 μB per atom, changes by −2.19% when squeezed and by +2.28% when stretched, so d ln m/d ln V is 1.12. The net moment changes by −0.137 and +0.154 μB per formula unit.", "The remaining notes are on the crystal's structure and ground state.", "Another structure of this formula, one built by analogy with a form of Mn₃Ir, in space group P6_3/mmc, lies 15 meV per atom below the crystal."]}, "run_times": {"this_property": ["r²SCAN relaxation in a fixed cell, 8 runs (4 atoms, 4,356 k-points, spin-polarised): from 33 s to 59 s (both of those: 4 steps) on 16 vCPUs (AMD EPYC), summing to 6.7 min."]}}